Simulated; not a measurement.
{"formula": "Bi4V2O11", "space_group": "Cm", "property": "point defect", "of": {"defect": "N on O's site", "site": ["O", "4b", 0.4914, 0.4023, 0.3817]}, "method": {"name": "r²SCAN supercell at one k-point, searched from several starting structures in PBEsol, corrected for its size, and set against HSE06's band edges", "program": "VASP 6.6.1, with our DFT code for the band edges and the permittivity, and pydefect 0.10.1 for the correction", "known_error": "Twenty-four acceptors' levels were 0.26 eV from measured ones on average, and mostly too deep; formation energies were 0.5 eV off for Schottky and Frenkel pairs, nearly all in halides, and a like calculation of neutral oxygen vacancies was 0.8 eV off."}, "notes": ["The band edges are HSE06's, by our DFT code, 3.7 eV apart. Aligned by the mean electrostatic potential, HSE06's valence-band top lies 0.49 eV below r²SCAN's, and its conduction-band bottom 0.40 eV above r²SCAN's, whose gap is 2.80 eV with the supercell's settings. These values leave out spin–orbit coupling, which narrows the ground state's gap by 0.18 eV. Unless it is said below, a deep level stays put while those edges move, so its depth changes by that edge's shift.", "Only the nearest neighbours are listed, so longer bonds may be left out.", "The remaining notes are on the crystal's structure and ground state.", "With spin–orbit coupling a gap in r²SCAN is usually too narrow, so it needn't be nearer the real one than the gap without."], "caution": "Some of these results are doubtful; see the notes after them.", "values": {"stable_charges": null, "transition_levels": null, "formation_energy_with_fermi_level_at_valence_band_top_eV": null, "formation_energy_with_fermi_level_in_mid_gap_eV": null}, "structure": {"cell": {"a": 5.68, "b": 15.153, "c": 5.63, "beta": 92.21}, "sites": [["Bi", "4b", 0, 0.1612, 0], ["Bi", "4b", 0.0706, 0.3238, 0.4774], ["V", "2a", 0.0725, 0, 0.5125], ["V", "2a", 0.502, 0, 0.9422], ["O", "2a", 0.2795, 0, 0.119], ["O", "2a", 0.3731, 0, 0.6435], ["O", "2a", 0.9185, 0, 0.7546], ["O", "4b", 0.132, 0.3988, -0.0022], ["O", "4b", 0.3007, 0.2471, 0.2246], ["O", "4b", 0.3202, 0.2501, 0.7071], ["O", "4b", 0.4914, 0.4023, 0.3817]], "relaxed_in": "r²SCAN", "starting_structure": "a calculated one from the Alexandria database"}, "ground_state": {"method": "r²SCAN", "program": "our DFT code", "energy_above_hull_meV_per_atom": 17, "magnetic_order": "none"}, "notes_on_the_results": {"notes": ["Charges from +3 to −1 were calculated, in a supercell of 68 atoms whose images lie 9.9 Å apart. There, at one mean-value k-point, away from Γ, VASP relaxed 17 defect structures with PBEsol, and then, with r²SCAN, the best at each charge that the defect held. A relaxation stops, often at its first step in the second functional, once it is predicted to gain under 4 meV more in the first or 8 meV in the second, and that gain is counted. One that runs out of steps may have up to 50 meV left. The size correction (after Kumagai and Oba) uses a static permittivity of 29 to 44 by axis. Of three sites it is on the one that is lowest at a charge of −1, by 0.05 and 0.09 eV in PBEsol. Its other charges were started only there, and on another site its levels may differ. Of the seven sites that O has, only three were calculated.", "The defect's levels aren't settled, since at a charge of +3, +1 and −1 the whole cell rearranged. Started from the same rearrangement, the perfect supercell falls by 0.22 eV in PBEsol, so at the search's rough settings the crystal itself isn't stable.", "The study goes on without counting those runs of the defect, so none of the numbers below is settled. That leaves no calculated state at a charge of +3, though one there may be stable. It may lie far lower, so any formation energy below may be far too high, and any charge beyond those that were calculated is a guess. As the Fermi level rises through the gap, the defect's charge goes from +2 to −1. (+2/−1) lies 1.71 eV above the valence-band top and 1.99 eV below the conduction-band bottom. It takes more than one electron at once (negative U), and there the charge +1 lies 0.03 eV higher and 0 lies 0.38 eV higher.", "At a charge of −1, it has 1 V at 1.72 Å, where O had 1 V at 1.71 Å. At a charge of +2, with one unpaired electron and 80% of the atoms' spin on one N and one O, it has 1 O at 1.34 Å and 1 V at 1.90 Å, where O had 1 V at 1.71 Å, and lies 0.5 Å off the site, and one O atom has moved 1.5 Å towards the defect's site.", "Formation energy, not settled: 3.40 eV with the Fermi level in mid-gap (0.13 eV at the valence-band top and 1.56 eV at the conduction-band bottom), under the conditions of growth that favour the defect most, with chemical potentials, counted from the elements at 0 K, of −1.03 eV for N and −1.70 eV for O, in equilibrium with N₂ gas at 1000 K and 1 bar, solid BiVO₄ from the Materials Project, solid Bi₂₄V₂O₄₁ from the Materials Project and solid Bi₆V₃O₁₆ from the Materials Project. A known phase that wasn't calculated might rule that growth out. These energies put the crystal 7 meV per atom above its competing phases of other formulas, which is within the functional's error, so it is taken as level with them, which narrows the chemical potentials' range or fixes them.", "At a charge of 0 the defect can capture an electron from the conduction-band bottom, which frees 2.37 eV. Its luminescence isn't settled, since with the atoms held the charge of −1 didn't stay on the defect, so these numbers are only for information. The atoms then rearrange, by 18.3 amu^½ Å in mass-weighted distance, and give 2.27 eV to phonons, so the emission peaks at 0.09 eV. Of that relaxation, 0.14 eV is the correction for the cell's size, mostly for the ions' polarisation beyond it. The motion and its forces are only those within the cell. An atom moves by 1.5 Å or more, so that distance is too long if a like site lies nearer. By the forces that set off that motion, the phonons' mean energy is 19 meV, and so the Huang–Rhys factor is 123. That makes the band 0.48 eV wide at half its height in the cold, and 0.82 eV at 300 K. The two states' parabolas cross 0.00 eV up, which is the classical barrier to capture without light. Any error in HSE06's gap passes into these energies. This capture is at the level (0/−1), 1.33 eV above the valence-band top and 2.37 eV below the conduction-band bottom. That isn't among the levels above, since the state at a charge of 0 misses being stable by 0.38 eV where it comes nearest. In that state, with one unpaired electron and 74% of the atoms' spin on one V, it has 1 O at 1.43 Å and 1 V at 1.78 Å, where O had 1 V at 1.71 Å, and lies 0.6 Å off the site, and one O atom has moved 1.6 Å towards the defect's site.", "At a charge of +3, +2, +1 and −1 at least one starting structure didn't settle, or rearranged the whole cell, and is left out.", "These further numbers aren't settled. States at a charge of +3, +1 and −1 aren't counted, since the whole cell rearranged. If they are counted, then by r²SCAN's own states, at +3, +2, +1, 0 and −1, (+3/+2) lies 1.01 eV above the valence-band top, (+2/+1) lies 1.22 eV above the valence-band top and (+1/−1) lies 1.84 eV above the valence-band top. A rearranged cell's energy may include the 0.22 eV that the perfect supercell gains too. The formation energy in mid-gap is then 3.18 eV, under the conditions of growth that favour the defect most.", "The remaining notes are on the crystal's structure and ground state.", "The crystal's relaxation moved far from the starting structure.", "Such an estimate is often off by about 10 meV per atom. The estimate rests on a structure that a learned potential relaxed, and DFT didn't.", "Another structure of this formula, one from the Materials Project in space group P2_1/c, lies 11 meV per atom below the crystal.", "Without spin–orbit coupling, a wide gap in r²SCAN of an oxide of Bi is typically within about 10% of the measured edge of absorption."]}, "run_times": {"this_property": ["Our DFT code, r²SCAN single point (17 atoms, 36 k-points): 12 s on 4 vCPUs (AMD EPYC).", "Our DFT code, HSE06 single point with band energies (17 atoms, 36 k-points, bands at 4 k-points): 94 s on 16 vCPUs (AMD EPYC).", "Our DFT code, r²SCAN single point with band energies (17 atoms, 90 k-points, bands at 4 k-points): 34 s on 4 vCPUs (AMD EPYC).", "Our DFT code, r²SCAN DFPT Γ-point phonons, permittivity and Born charges with their ground state (17 atoms, 75 k-points, further k-points of its own for the field's response): 86 s on 16 vCPUs (AMD EPYC).", "pydefect, finite-size charge corrections, 23 runs: 2 to 3 s each on 4 vCPUs (AMD EPYC), summing to 48 s.", "Its runs, timed or not, include those on the perfect crystal, and any on an element, but not those behind its hull of competing phases."]}}